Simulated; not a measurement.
{"material": "PbTi₀.₂₅Ge₀.₇₅O₃/La₀.₅Bi₀.₅AlO₃ on La₀.₅Bi₀.₅AlO₃(001)", "family": "junctions of perovskite oxides", "design": {"substrate": "La0.5Bi0.5AlO3", "face": "001", "first": "PbTi0.25Ge0.75O3", "second": "La0.5Bi0.5AlO3"}, "junction": "PbTi₀.₂₅Ge₀.₇₅O₃/La₀.₅Bi₀.₅AlO₃ on La₀.₅Bi₀.₅AlO₃(001)", "structure": "perovskite", "substrate": "La₀.₅Bi₀.₅AlO₃", "face": "(001)", "method": {"program": "dft", "version": "0.2.0 for most permittivities and relaxations of superlattices", "settings": "PAW at 520 eV. Each layer is relaxed in r²SCAN as a strained bulk crystal. Its band edges are those of a dielectric-dependent hybrid, which is PBE0 with its share of exact exchange set once to the inverse of the layer's electronic permittivity in r²SCAN. r²SCAN adds the shifts from a finer k-mesh and from spin–orbit coupling. The potentials at the atoms of an r²SCAN superlattice line up the two layers, whose middles are held while the interfaces relax, and the barriers are the mean of its two interfaces'."}, "check_against_measurements": {"summary": "The barrier for holes was compared with five measured junctions (Schafranek et al., 2011; Treske et al., 2015; Baniecki et al., 2017; Kim et al., 2019; Hoffmann et al., 2026), which are too few for a verdict. Two of the five are photoemission values that their authors think 0.3 and 0.4 eV too small, and two more junctions were left out since laboratories disagree. Its mean error was 0.58 eV in a value, more than the measured values' mean size of 0.34 eV, and 0.43 eV in a change between two junctions, which beats predicting no change (0.73 eV) only through one of the five. Two barriers calculated as 1.1 eV were measured as 0.16 and 0.30 eV, and one calculated as −0.54 eV as 0.15 eV. HSE06, which hadn't been chosen beforehand, did better on the same five, with 0.37 eV in a value and 0.16 eV in a change. The barrier for electrons did worse than predicting no change, with a mean error of 1.2 eV on six junctions, whose values were derived from valence offsets and gaps, or from tunnelling fits that their authors call underestimates (Kim et al., 2017 and 2019; Cho et al., 2021). Alloys and the gaps are unchecked.", "properties": {"barrier for holes": {"bar": "missed, with too few cases, an error in a change of 0.43 eV, against a bar of 0.35 and 0.73 for predicting no change, and an error in a value of 0.58 eV, against a bar of 0.17", "least_change_taken_as_resolved": "0.75 eV"}}, "failed": {"barrier for electrons": "an error in a change of 0.83 eV, against a bar of 0.13 and 0.27 for predicting no change"}}, "warnings": "An alloy is one small ordered cell, the interfaces are undoped, and the atoms don't vibrate. Whether a layer could be grown, or would relax its strain, separate or take another structure, is untested. Each bulk layer keeps a centre of inversion, so a ferroelectric is calculated unpolarised. The superlattice's free planes can polarise. In five junctions with a titanate, barring their moves in the plane changed the r²SCAN line-up by up to 0.05 eV. Relaxed in the DFT code's r²SCAN, eleven alloys' lattice constants lay from 0.1% below to 0.8% above the interpolated ones, so an alloy's strains can be out by that much. Two B cations in equal amounts are in rock-salt order, whose gap may be far from a random alloy's. The layers share an AO plane at one interface and a BO₂ plane at the other, and the barriers are the mean of the two. Those planes leave no charge even where the cations' valences differ, so any electron gas is left out.", "definitions": "The barrier for electrons is the second layer's conduction edge less the first's, and that for holes is the first's valence edge less the second's. Of the four methods, the last is the result, and the only one that the check against measurements speaks of. The substrate only sets the lattice in the plane. Strain is positive under tension, against a lattice that in an alloy is interpolated linearly between calculated ones.", "barriers_from_the_first_layer_into_the_second_eV": {"r²SCAN": {"electrons": 1.632, "holes": 0.445}, "HSE06": {"electrons": 1.523, "holes": 0.576}, "dielectric-dependent hybrid": {"electrons": 1.691, "holes": 0.706}, "that hybrid with spin–orbit coupling": {"electrons": 0.735, "holes": 0.714}}, "calculated_alignment": "straddling (type I)", "layers": [{"material": "PbTi₀.₂₅Ge₀.₇₅O₃", "is_an_ordered_model_of_an_alloy": true, "strains_along_the_cell_vectors_in_the_plane_percent": [-1.98, -1.98], "principal_strains_in_the_plane_percent": [-1.98, -1.98], "strain_along_the_growth_percent": 2.04, "mean_bonds_A": {"Ti–O": 1.961, "Ge–O": 1.907}, "mean_B_O_B_angles_degrees": {"in the plane": 176.5, "across the plane": 180.0}, "electronic_permittivity_r2scan": 6.22, "share_of_exact_exchange": 0.161, "orbitals_of_the_edges_r2scan": {"valence": {"O 2p": 0.647, "Ge 4p": 0.007, "Pb 6s": 0.341}, "conduction": {"O 2s": 0.141, "O 2p": 0.203, "Ti 4s": 0.015, "Ti 3d": 0.037, "Ge 4s": 0.566, "Pb 6s": 0.007, "Pb 6p": 0.027}}, "gap_eV": {"r²SCAN": 2.049, "HSE06": 2.772, "dielectric-dependent hybrid": 2.765, "that hybrid with spin–orbit coupling": 2.724}, "structure_before_relaxing_A": {"symbols": ["O", "O", "O", "O", "O", "O", "O", "O", "O", "O", "O", "O", "Ti", "Ge", "Ge", "Ge", "Pb", "Pb", "Pb", "Pb"], "cell": [[5.356, 0.0, 0.0], [0.0, 5.356, 0.0], [0.0, 0.0, 7.821124]], "positions": [[1.2051, 1.4729, -0.195509], [3.8831, 1.2051, 0.195509], [1.4729, 4.1509, -0.195509], [4.1509, 3.8831, 0.195509], [0.267826, 0.0, 1.955281], [2.410174, 2.678, 1.955281], [1.2051, 1.4729, 4.106072], [3.8831, 1.2051, 3.715053], [1.4729, 4.1509, 4.106072], [4.1509, 3.8831, 3.715053], [-0.267826, 0.0, 5.865843], [2.945826, 2.678, 5.865843], [0.0, 0.0, 0.0], [2.678, 2.678, 0.0], [0.0, 0.0, 3.910562], [2.678, 2.678, 3.910562], [2.678, 0.0, 1.955281], [0.0, 2.678, 1.955281], [2.678, 0.0, 5.865843], [0.0, 2.678, 5.865843]]}, "structure_after_relaxing_A": {"symbols": ["O", "O", "O", "O", "O", "O", "O", "O", "O", "O", "O", "O", "Ti", "Ge", "Ge", "Ge", "Pb", "Pb", "Pb", "Pb"], "cell": [[5.356, 0.0, 0.0], [0.0, 5.356, 0.0], [-4.9e-05, 2.8e-05, 7.885743]], "positions": [[1.378856, 1.349194, 7.885439], [4.00683, 1.378911, 0.000329], [1.349121, 3.977117, 7.885414], [3.977095, 4.006834, 0.000304], [0.000435, -5e-06, 2.023933], [2.677357, 2.677993, 2.002062], [1.27239, 1.40841, 3.943242], [3.947581, 1.272424, 3.942484], [1.408371, 4.083604, 3.943259], [4.083562, 3.947618, 3.942501], [5.355516, 3.3e-05, 5.861809], [2.678594, 2.678035, 5.883681], [-0.0, -0.0, -0.0], [2.678, 2.678, -0.0], [-2.4e-05, 1.4e-05, 3.942871], [2.677976, 2.678014, 3.942871], [2.678046, 1.9e-05, 2.001027], [8e-05, 2.678024, 2.001028], [2.677906, 9e-06, 5.884715], [-0.000129, 2.678003, 5.884715]]}}, {"material": "La₀.₅Bi₀.₅AlO₃", "is_an_ordered_model_of_an_alloy": true, "strains_along_the_cell_vectors_in_the_plane_percent": [0.0, 0.0], "principal_strains_in_the_plane_percent": [0.0, 0.0], "strain_along_the_growth_percent": 0.06, "mean_bonds_A": {"Al–O": 1.91}, "mean_B_O_B_angles_degrees": {"in the plane": 166.4, "across the plane": 163.5}, "electronic_permittivity_r2scan": 5.12, "share_of_exact_exchange": 0.195, "orbitals_of_the_edges_r2scan": {"valence": {"O 2p": 0.826, "Al 3p": 0.007, "La 5d": 0.006, "Bi 6s": 0.146, "Bi 6p": 0.008}, "conduction": {"O 2s": 0.063, "O 2p": 0.127, "La 5p": 0.007, "La 5d": 0.052, "La 4f": 0.092, "Bi 6p": 0.649}}, "gap_eV": {"r²SCAN": 4.126, "HSE06": 4.87, "dielectric-dependent hybrid": 5.161, "that hybrid with spin–orbit coupling": 4.173}, "structure_before_relaxing_A": {"symbols": ["O", "O", "O", "O", "O", "O", "O", "O", "O", "O", "O", "O", "Al", "Al", "Al", "Al", "La", "Bi", "La", "Bi"], "cell": [[5.356, 0.0, 0.0], [0.0, 5.356, 0.0], [0.0, 0.0, 7.575]], "positions": [[1.2051, 1.4729, -0.189363], [3.8831, 1.2051, 0.189363], [1.4729, 4.1509, -0.189363], [4.1509, 3.8831, 0.189363], [0.267817, 0.0, 1.89375], [2.410183, 2.678, 1.89375], [1.2051, 1.4729, 3.976863], [3.8831, 1.2051, 3.598137], [1.4729, 4.1509, 3.976863], [4.1509, 3.8831, 3.598137], [-0.267817, 0.0, 5.68125], [2.945817, 2.678, 5.68125], [0.0, 0.0, 0.0], [2.678, 2.678, 0.0], [0.0, 0.0, 3.7875], [2.678, 2.678, 3.7875], [2.678, 0.0, 1.89375], [0.0, 2.678, 1.89375], [2.678, 0.0, 5.68125], [0.0, 2.678, 5.68125]]}, "structure_after_relaxing_A": {"symbols": ["O", "O", "O", "O", "O", "O", "O", "O", "O", "O", "O", "O", "Al", "Al", "Al", "Al", "La", "Bi", "La", "Bi"], "cell": [[5.356, 0.0, 0.0], [0.0, 5.356, 0.0], [0.0, 0.0, 7.579786]], "positions": [[1.245554, 1.432412, 7.391999], [3.920301, 1.238928, 0.172394], [1.435699, 4.117072, 7.407392], [4.110446, 3.923588, 0.187787], [0.234187, 0.116531, 1.894946], [2.390409, 2.665389, 1.894946], [1.245554, 1.432412, 3.97768], [3.920301, 1.238928, 3.617499], [1.435699, 4.117072, 3.962287], [4.110446, 3.923588, 3.602106], [5.121813, -0.116531, 5.684839], [2.965591, 2.690611, 5.684839], [-0.0, -0.0, -0.0], [2.678, 2.678, -0.0], [-0.0, -0.0, 3.789893], [2.678, 2.678, 3.789893], [2.708336, -0.082367, 1.894946], [0.036432, 2.466905, 1.894946], [2.647664, 0.082367, 5.684839], [-0.036432, 2.889095, 5.684839]]}}], "superlattice": {"thicknesses_A": {"La₀.₅Bi₀.₅AlO₃": 20.8, "PbTi₀.₂₅Ge₀.₇₅O₃": 25.6}, "atoms_held": [1, 3, 6, 8, 11, 14, 17, 20, 23, 26, 29, 31, 34, 36, 39, 42, 45, 48, 51, 53, 56, 59, 63, 66, 70, 73, 76, 79, 82, 85, 89, 92, 95, 98, 102, 105, 108, 111, 115, 118], "structure_before_relaxing_A": {"symbols": ["O", "O", "O", "O", "O", "O", "O", "O", "O", "O", "O", "O", "O", "O", "O", "O", "O", "O", "O", "O", "O", "O", "O", "O", "O", "O", "O", "O", "O", "O", "O", "O", "O", "Al", "Al", "Al", "Al", "Al", "Al", "Al", "Al", "Al", "Al", "Al", "La", "La", "La", "Bi", "Bi", "Bi", "La", "La", "Bi", "Bi", "Bi", "O", "O", "O", "O", "O", "O", "O", "O", "O", "O", "O", "O", "O", "O", "O", "O", "O", "O", "O", "O", "O", "O", "O", "O", "O", "O", "O", "O", "O", "O", "O", "O", "O", "O", "O", "O", "O", "O", "O", "Ti", "Ti", "Ti", "Ge", "Ge", "Ge", "Ge", "Ge", "Ge", "Ge", "Ge", "Ge", "Ge", "Pb", "Pb", "Pb", "Pb", "Pb", "Pb", "Pb", "Pb", "Pb", "Pb", "Pb", "Pb", "Pb"], "cell": [[5.356, 0.0, 0.0], [0.0, 5.356, 0.0], [-0.000159, 9.1e-05, 46.473076]], "positions": [[1.245395, 1.432503, 46.285289], [1.245554, 1.432412, 7.391999], [1.245554, 1.432412, 14.971785], [3.920301, 1.238928, 7.75218], [3.920301, 1.238928, 15.331966], [1.43554, 4.117163, 46.300682], [1.435699, 4.117072, 7.407392], [1.435699, 4.117072, 14.987178], [4.110446, 3.923588, 7.767573], [4.110446, 3.923588, 15.347359], [0.234187, 0.116531, 1.894946], [0.234187, 0.116531, 9.474732], [0.234187, 0.116531, 17.054518], [2.390409, 2.665389, 1.894946], [2.390409, 2.665389, 9.474732], [2.390409, 2.665389, 17.054518], [1.245554, 1.432412, 3.97768], [1.245554, 1.432412, 11.557466], [1.245554, 1.432412, 19.137252], [3.920301, 1.238928, 3.617499], [3.920301, 1.238928, 11.197285], [3.920301, 1.238928, 18.777071], [1.435699, 4.117072, 3.962287], [1.435699, 4.117072, 11.542073], [1.435699, 4.117072, 19.121859], [4.110446, 3.923588, 3.602106], [4.110446, 3.923588, 11.181892], [4.110446, 3.923588, 18.761678], [5.121813, 5.239469, 5.684839], [5.121813, 5.239469, 13.264625], [2.965591, 2.690611, 5.684839], [2.965591, 2.690611, 13.264625], [2.965591, 2.690611, 20.844411], [0.0, -0.0, 0.0], [0.0, 5.356, 7.579786], [0.0, 5.356, 15.159572], [2.678, 2.678, 7.579786], [2.678, 2.678, 15.159572], [0.0, 5.356, 3.789893], [0.0, 5.356, 11.369679], [0.0, 5.356, 18.949465], [2.678, 2.678, 3.789893], [2.678, 2.678, 11.369679], [2.678, 2.678, 18.949465], [2.708336, 5.273633, 1.894946], [2.708336, 5.273633, 9.474732], [2.708336, 5.273633, 17.054518], [0.036432, 2.466905, 1.894946], [0.036432, 2.466905, 9.474732], [0.036432, 2.466905, 17.054518], [2.647664, 0.082367, 5.684839], [2.647664, 0.082367, 13.264625], [5.319568, 2.889095, 5.684839], [5.319568, 2.889095, 13.264625], [5.319568, 2.889095, 20.844411], [1.378893, 1.349173, 22.815543], [1.378844, 1.349201, 30.701286], [1.378795, 1.349229, 38.587029], [4.006818, 1.378918, 22.816176], [4.006769, 1.378946, 30.701919], [4.00672, 1.378974, 38.587662], [4.00683, 1.378911, 0.000329], [1.349158, 3.977096, 22.815518], [1.349109, 3.977124, 30.701261], [1.34906, 3.977152, 38.587004], [3.977083, 4.006841, 22.816151], [3.977034, 4.006869, 30.701894], [3.976985, 4.006897, 38.587637], [3.977095, 4.006834, 0.000304], [0.000423, 5.356002, 24.83978], [0.000374, 5.35603, 32.725523], [0.000325, 5.356058, 40.611266], [2.677345, 2.678, 24.817909], [2.677296, 2.678028, 32.703652], [2.677247, 2.678056, 40.589395], [1.272378, 1.408417, 26.759089], [1.272329, 1.408445, 34.644832], [1.27228, 1.408473, 42.530575], [3.947569, 1.272431, 26.758331], [3.94752, 1.272459, 34.644074], [3.947471, 1.272487, 42.529817], [1.408359, 4.083611, 26.759106], [1.40831, 4.083639, 34.644849], [1.408261, 4.083667, 42.530592], [4.08355, 3.947625, 26.758348], [4.083501, 3.947653, 34.644091], [4.083452, 3.947681, 42.529834], [5.355553, 5.356012, 20.791913], [5.355504, 5.35604, 28.677656], [5.355455, 5.356068, 36.563399], [5.355406, 9.6e-05, 44.449142], [2.678582, 2.678042, 28.699528], [2.678533, 2.67807, 36.585271], [2.678484, 2.678098, 44.471014], [-1.2e-05, 5.356007, 22.815847], [-6.1e-05, 5.356035, 30.70159], [-0.00011, 5.356063, 38.587333], [2.677988, 2.678007, 22.815847], [2.677939, 2.678035, 30.70159], [2.67789, 2.678063, 38.587333], [2.678, 2.678, 0.0], [-3.6e-05, 5.356021, 26.758718], [-8.5e-05, 5.356049, 34.644461], [-0.000134, 5.356077, 42.530204], [2.677964, 2.678021, 26.758718], [2.677915, 2.678049, 34.644461], [2.677866, 2.678077, 42.530204], [2.678034, 5.356026, 24.816874], [2.677985, 5.356054, 32.702617], [2.677936, 8.2e-05, 40.58836], [6.8e-05, 2.678031, 24.816875], [1.9e-05, 2.678059, 32.702618], [-3e-05, 2.678087, 40.588361], [2.677943, 5.355988, 20.814819], [2.677894, 5.356016, 28.700562], [2.677845, 5.356044, 36.586305], [2.677796, 5.356072, 44.472048], [5.355859, 2.67801, 28.700562], [5.35581, 2.678038, 36.586305], [5.355761, 2.678066, 44.472048]]}, "structure_after_relaxing_A": {"symbols": ["O", "O", "O", "O", "O", "O", "O", "O", "O", "O", "O", "O", "O", "O", "O", "O", "O", "O", "O", "O", "O", "O", "O", "O", "O", "O", "O", "O", "O", "O", "O", "O", "O", "Al", "Al", "Al", "Al", "Al", "Al", "Al", "Al", "Al", "Al", "Al", "La", "La", "La", "Bi", "Bi", "Bi", "La", "La", "Bi", "Bi", "Bi", "O", "O", "O", "O", "O", "O", "O", "O", "O", "O", "O", "O", "O", "O", "O", "O", "O", "O", "O", "O", "O", "O", "O", "O", "O", "O", "O", "O", "O", "O", "O", "O", "O", "O", "O", "O", "O", "O", "O", "Ti", "Ti", "Ti", "Ge", "Ge", "Ge", "Ge", "Ge", "Ge", "Ge", "Ge", "Ge", "Ge", "Pb", "Pb", "Pb", "Pb", "Pb", "Pb", "Pb", "Pb", "Pb", "Pb", "Pb", "Pb", "Pb"], "cell": [[5.356, 0.0, 0.0], [0.0, 5.356, 0.0], [-0.000159, 9.1e-05, 46.473076]], "positions": [[1.363466, 1.332889, 46.450318], [1.245554, 1.432412, 7.391999], [1.266601, 1.409862, 14.99802], [3.920301, 1.238928, 7.75218], [3.934486, 1.26194, 15.304162], [1.321909, 3.989226, 46.454382], [1.435699, 4.117072, 7.407392], [1.401843, 4.09211, 14.993242], [4.110446, 3.923588, 7.767573], [4.066848, 3.966603, 15.325781], [0.129373, 0.126069, 1.870772], [0.234187, 0.116531, 9.474732], [0.189385, 0.123418, 17.048312], [2.480496, 2.656216, 1.881875], [2.390409, 2.665389, 9.474732], [2.426143, 2.667506, 17.044213], [1.197673, 1.487509, 3.906926], [1.245554, 1.432412, 11.557466], [1.154119, 1.52088, 19.047854], [3.862979, 1.190295, 3.661922], [3.920301, 1.238928, 11.197285], [3.883822, 1.225653, 18.805337], [1.489954, 4.171568, 3.891808], [1.435699, 4.117072, 11.542073], [1.446304, 4.142508, 19.02594], [4.163687, 3.873286, 3.645762], [4.110446, 3.923588, 11.181892], [4.169121, 3.86045, 18.843788], [5.148145, 5.237823, 5.676932], [5.121813, 5.239469, 13.264625], [2.947512, 2.695478, 5.684598], [2.965591, 2.690611, 13.264625], [2.900074, 2.705107, 20.885926], [0.006831, -0.037165, -0.076421], [0.0, 5.356, 7.579786], [-0.015392, 5.35611, 15.152184], [2.678, 2.678, 7.579786], [2.692613, 2.68275, 15.151923], [-0.019176, 5.355925, 3.771284], [0.0, 5.356, 11.369679], [0.006707, 5.38514, 18.942907], [2.700101, 2.68564, 3.79246], [2.678, 2.678, 11.369679], [2.641923, 2.671856, 18.943042], [2.690589, 5.301643, 1.865027], [2.708336, 5.273633, 9.474732], [2.707938, 5.283411, 17.050347], [0.096973, 2.452431, 1.864513], [0.036432, 2.466905, 9.474732], [0.088417, 2.464116, 17.031751], [2.634329, 0.088859, 5.680822], [2.647664, 0.082367, 13.264625], [5.286412, 2.900371, 5.663141], [5.319568, 2.889095, 13.264625], [5.218088, 2.924486, 20.689871], [1.34224, 1.39893, 22.756972], [1.378844, 1.349201, 30.701286], [1.381191, 1.343912, 38.586808], [3.971208, 1.319649, 22.885267], [4.006769, 1.378946, 30.701919], [4.008843, 1.380939, 38.598662], [4.032334, 1.38482, 0.108326], [1.412208, 4.018588, 22.780806], [1.349109, 3.977124, 30.701261], [1.343892, 3.971328, 38.587472], [4.080131, 3.922233, 22.88445], [3.977034, 4.006869, 30.701894], [3.971795, 4.008626, 38.599122], [3.962687, 4.049939, 0.106444], [0.044215, 5.352981, 24.865512], [0.000374, 5.35603, 32.725523], [0.016346, 5.355165, 40.625837], [2.648987, 2.665018, 24.829041], [2.677296, 2.678028, 32.703652], [2.657132, 2.675815, 40.594036], [1.29808, 1.38805, 26.796146], [1.272329, 1.408445, 34.644832], [1.27239, 1.412069, 42.566804], [3.964455, 1.285151, 26.759912], [3.94752, 1.272459, 34.644074], [3.942417, 1.27133, 42.51888], [1.398857, 4.066938, 26.784559], [1.40831, 4.083639, 34.644849], [1.415401, 4.083793, 42.565279], [4.071096, 3.962627, 26.749626], [4.083501, 3.947653, 34.644091], [4.08062, 3.942655, 42.516549], [5.252895, 5.238782, 20.861612], [5.347583, 5.352658, 28.685592], [5.355455, 5.356068, 36.563399], [5.313054, 0.002914, 44.465576], [2.692925, 2.681635, 28.709454], [2.678533, 2.67807, 36.585271], [2.72728, 2.687654, 44.484804], [-0.00687, 5.402652, 22.847761], [-6.1e-05, 5.356035, 30.70159], [0.001805, 5.353918, 38.598037], [2.688249, 2.691735, 22.824619], [2.677939, 2.678035, 30.70159], [2.676533, 2.676018, 38.585215], [2.676013, 2.683205, -0.061014], [0.007592, 5.361381, 26.771811], [-8.5e-05, 5.356049, 34.644461], [-0.007691, 5.350022, 42.564063], [2.678925, 2.675833, 26.769673], [2.677915, 2.678049, 34.644461], [2.681974, 2.673465, 42.521555], [2.679196, 5.358206, 24.846076], [2.677985, 5.356054, 32.702617], [2.678248, -0.005759, 40.592353], [0.002841, 2.711798, 24.820847], [1.9e-05, 2.678059, 32.702618], [-0.001107, 2.671381, 40.594003], [2.614869, 5.419643, 20.845341], [2.680054, 5.356091, 28.705747], [2.677845, 5.356044, 36.586305], [2.663566, 5.336597, 44.467387], [5.357489, 2.679972, 28.704751], [5.35581, 2.678038, 36.586305], [5.363926, 2.654483, 44.486705]]}}, "run_times": ["r²SCAN relaxation of a strained layer in the DFT code, 4 runs (20 atoms): 28 to 34 s each on 16 vCPUs (AMD EPYC).", "r²SCAN bands and permittivity of a strained layer in the DFT code, 2 runs (20 atoms): 72 to 80 s each on 16 vCPUs (AMD EPYC).", "r²SCAN, HSE06, dielectric-dependent hybrid and spin–orbit levels of a strained layer in the DFT code, 2 runs (20 atoms): 73 to 219 s each on 16 vCPUs (AMD EPYC).", "r²SCAN relaxation of the superlattice (120 atoms): 237 s on 16 vCPUs (AMD EPYC)."]}